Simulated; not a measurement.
{"formula": "LaAl3", "space_group": "P6_3/mmc", "property": "relaxed structure and ground state", "method": {"name": "LAK", "program": "VASP 6.6.1", "in_general": "The crystal is relaxed with density functional theory in VASP, a plane-wave PAW code, using LAK, a meta-GGA functional, with spin. DFT starts from a learned potential's guess (PET-MAD or PET-OMat) where that lies near the starting structure, and from the starting structure too where the guess goes far. A few collinear magnetic orders are tried wherever a moment survives, and the relaxation keeps the starting symmetry unless such an order lowers it. All this is at 0 K, for perfectly ordered crystals, without zero-point energy, spin–orbit coupling, a Hubbard U or long-range dispersion forces. VASP gives the energies, forces and stresses, and our own optimiser moves the atoms and the cell, with the stress corrected for the finite cutoff."}, "structure": {"cell": {"a": 6.798, "c": 4.572}, "sites": [["La", "2c", "1/3", "2/3", 0.25], ["Al", "6h", 0.8659, 0.7318, 0.25]], "relaxed_in": "LAK", "starting_structure": "a calculated one from the Materials Project", "before_relaxation": {"space_group": "P6_3/mmc", "cell": {"a": 6.695, "c": 4.622}, "sites": [["La", "2c", "1/3", "2/3", 0.25], ["Al", "6h", 0.8645, 0.729, 0.25]]}}, "values": {"volume_Å3_per_atom": 22.87, "density_g_per_cm3": 3.99, "formation_energy_eV_per_atom": -0.465, "band_gap_eV": 0.0, "magnetic_order": "none"}, "notes_on_the_results": {"notes": ["Relaxed LaAl₃: space group P6_3/mmc, 8 atoms in the primitive cell, 22.87 Å³ per atom, 3.99 g/cm³", "Neighbours: La has 12 Al (6 at 3.28 and 6 at 3.42 Å) [distorted anticuboctahedron]. Al has 6 Al (2 at 2.73 and 4 at 2.78 Å) and 4 La (2 at 3.28 and 2 at 3.42 Å).", "Formation energy: −0.465 eV per atom, from double hcp La (space group P6_3/mmc, antiferromagnetic in LAK, unlike the real metal) and fcc Al (space group Fm-3m).", "Magnetism: no moments survive from a start with parallel spins.", "Band gap (LAK): none, so it is a metal. The density of states at the Fermi level, averaged over about 0.1 eV, is 0.38 per eV per atom."]}, "run_times": {"this_calculation": ["VASP, LAK single point, 2 runs (8 atoms): 93 s (36 k-points, spin-polarised, light settings) and 2.4 min (324 k-points) on 4 vCPUs (AMD EPYC).", "The learned potential PET-OMat, finite-difference Hessian to precondition DFT's relaxation, 2 runs (8 atoms): 8 to 9 s each on 4 vCPUs (AMD EPYC).", "VASP, LAK relaxation (8 atoms, 175 k-points, 5 steps): 5.3 min on 4 vCPUs (AMD EPYC).", "VASP, LAK relaxation (8 atoms, 324 k-points, 5 steps): 4.3 min on 16 vCPUs (AMD EPYC).", "VASP, LAK single point with band energies (8 atoms, 324 k-points, bands at 78 k-points): 6.2 min on 4 vCPUs (AMD EPYC).", "Together these used 2.2 vCPU-hours."]}}